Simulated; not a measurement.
{"material": "Pm-3m Ti₃AlC(100) on R-3m Pt₂Te₃(0001)", "family": "joints between two conductors", "design": {"substrate": "Pt2Te3", "film": "Ti3AlC", "fit": 1}, "method": "One abrupt interface between two stoichiometric slabs in vacuum, at 0 K, with the film strained to the substrate. Indices are on the axes of each space group's standard setting. Each crystal was relaxed beforehand in r²SCAN+rVV10 in VASP. The learned potential PET-MAD ranked its faces and endings, and with D3 chose the arrangement, and but for magnetic metals and some other magnets set the film's thinning and inner displacements and each slab's far face, which DFT holds as they are. r²SCAN+rVV10 in our DFT code (PAW, 480 eV, dipole correction) relaxed up to 6 Å on each side of the interface, and the same atoms of each slab alone, for up to three pairs of endings. The values are those of the pair with the highest work of separation less the cost of its two cuts, which is the potential's less what the bare slabs gain in DFT.", "check_against_measurements": {"summary": "The works were compared with published values for 30 pairs. The 6 pairs of solid elements, whose values rest on estimated surface energies, were 0.27 J/m² off (root mean square), but the 24 of a metal on a carbide, nitride or boride, mostly measured as liquid drops and then raised by 28% (the median by which the solid metals' calculated surface energies exceed their liquids' measured surface tensions), were 1.3 J/m² too high on average, and their differences hardly beat predicting none (1.15 against 1.26 J/m²). The work functions of 41 faces, nearly all of elements, were 0.31 eV off, and 0.11 eV too low on average. Works between other compounds, and the distance, are unchecked. About a fifth of the library was added after this comparison: most of its magnets, ordered alloys and semimetals, every crystal of over 24 atoms, and those with Pr, Nd or a noble gas.", "properties": {"work of separation": {"bar": "missed, with an error in a change of 1.18 J/m², against a bar of 0.45 and 1.44 for predicting no change", "least_change_taken_as_resolved": "1.45 J/m²"}, "contact potential": {"bar": "missed, with an error in a change of 0.41 eV, against a bar of 0.30 and 0.82 for predicting no change", "least_change_taken_as_resolved": "0.45 eV"}}}, "warnings": ["Nothing tests how far the two crystals would react in time, or whether this interface could be grown. Other faces, endings or oxygen contents can give very different values."], "caution": "Some of these results are doubtful; see the notes after them.", "substrate": {"formula": "Pt2Te3", "space_group": "R-3m", "lattice_lengths_A": [4.014, 4.014, 51.778], "face": "(0001)", "cells_in_the_ending": 1, "outer_planes_before_relaxing": "Te, Pt at 1.4 Å, Te at 2.7 Å", "on_the_relaxed_bare_face": "each element's outermost atom lies at a depth of 0.0 Å for Te and 1.4 Å for Pt", "bare_work_function_eV": 4.7}, "film": {"formula": "Ti3AlC", "space_group": "Pm-3m", "lattice_lengths_A": [4.163, 4.163, 4.163], "face": "(100)", "cells_in_the_ending": 1, "outer_planes_before_relaxing": "Ti₂C, TiAl at 2.1 Å", "on_the_relaxed_bare_face": "each element's outermost atom lies at a depth of 0.0 Å for C, 0.3 Å for Ti and 2.3 Å for Al", "note": "The lattice lengths are the unstrained crystal's, and the bare levels the strained film's.", "bare_work_function_eV": 4.45}, "fit": "5 cells of Ti₃AlC(100) on 6 of Pt₂Te₃(0001), with [010] along [1-210], in 83.7 Å² and 135 atoms; the film is strained by +0.2% and −3.6% in the plane and +1.3% along its normal", "values": {"work_of_separation_J_per_m2": 1.48, "shortest_distance_across_A": 2.72, "contact_potential_eV": -0.25}, "standard_errors": {}, "definitions": {"work_of_separation_J_per_m2": "The energy to part the interface into two relaxed slabs, with the film still strained.", "shortest_distance_across_A": "The shortest distance between an atom of the substrate and one of the film.", "contact_potential_eV": "The film's work function less the substrate's, on the bare faces that join."}, "search": ["the learned potential PET-MAD, with D3's dispersion, relaxed 32 placings of 2 pairs of endings, and has a work of separation of 1.78 J/m² for this one", "Pt₂Te₃ ends, before relaxing and in one cell of its face, in Te, Pt at 1.4 Å, Te at 2.7 Å", "Ti₃AlC ends, before relaxing and in one cell of its face, in Ti₂C, TiAl at 2.1 Å"], "other_endings": ["in the same DFT with Ti₃AlC ending in TiAl, Ti₂C at 2.1 Å, which ranks 0.06 J/m² behind: contact potential −0.78 eV and work of separation 1.41 J/m², with a bare work function of 3.91 eV for Ti₃AlC and Ti–Te nearest across (its joined cell's furthest atom, of Te, moved 0.44 Å)"], "bonding": "shortest distance across 2.72 Å (Ti–Te, the film's atom first); contacts within 1.17 times their covalent radii and 0.7 Å of both atoms' shortest: Ti–Te 21.5 per nm² at 2.72–3.26 Å, Ti–Pt 1.2 per nm² at 3.38 Å", "structure": {"cell_A": [[4.014, 0.0, 0.0], [0.0, 20.856, 0.0], [0.0, 0.0, 40.96]], "symbols": "Te Pt Te Te Pt Pt Te Te Pt Te Te Pt Te Te Pt Pt Te Te Pt Te Te Pt Te Te Pt Pt Te Te Pt Te Te Pt Te Te Pt Pt Te Te Pt Te Te Pt Te Te Pt Pt Te Te Pt Te Te Pt Te Te Pt Pt Te Te Pt Te Ti Al Ti Ti C Ti Al Ti Ti C Ti Al Ti Ti C Ti Al Ti Ti C Ti Al Ti Ti C Ti Al Ti Ti C Ti Al Ti Ti C Ti Al Ti Ti C Ti Al Ti Ti C Ti Al Ti Ti C Ti Al Ti Ti C Ti Al Ti Ti C Ti Al Ti Ti C Ti Al Ti Ti C Ti Al Ti Ti C", "substrate_atoms": 60, "positions_from_the_learned_potential_A": [[4.0, 2.31, 6.52], [2.0, 1.15, 7.92], [4.0, 20.85, 9.29], [0.0, 2.32, 11.99], [2.01, 1.16, 13.19], [2.01, 3.48, 14.66], [4.01, 2.32, 15.87], [1.89, 1.16, 18.57], [3.85, 0.22, 20.13], [3.98, 2.73, 21.27], [2.0, 5.79, 6.52], [4.0, 4.63, 7.92], [2.0, 3.47, 9.29], [2.01, 5.79, 11.99], [0.0, 4.63, 13.19], [4.01, 6.95, 14.66], [2.01, 5.79, 15.87], [3.92, 4.66, 18.26], [1.92, 3.57, 19.67], [1.89, 5.77, 21.17], [4.0, 9.26, 6.52], [2.0, 8.11, 7.92], [4.0, 6.95, 9.29], [0.0, 9.27, 11.99], [2.01, 8.11, 13.19], [2.01, 10.43, 14.66], [4.01, 9.27, 15.87], [1.91, 8.11, 18.48], [3.91, 6.88, 19.76], [3.84, 8.88, 21.49], [2.0, 12.74, 6.52], [4.0, 11.58, 7.92], [2.0, 10.42, 9.29], [2.01, 12.75, 11.99], [0.0, 11.59, 13.19], [4.01, 13.9, 14.66], [2.01, 12.75, 15.87], [3.86, 11.36, 18.83], [1.85, 10.21, 20.26], [1.65, 12.47, 21.9], [4.0, 16.22, 6.52], [2.0, 15.06, 7.92], [4.0, 13.9, 9.29], [0.0, 16.22, 11.99], [2.01, 15.06, 13.19], [2.01, 17.38, 14.66], [4.01, 16.22, 15.87], [2.54, 14.96, 18.64], [0.54, 13.71, 19.71], [1.66, 16.49, 22.06], [2.0, 19.69, 6.52], [4.0, 18.53, 7.92], [2.0, 17.38, 9.29], [2.01, 19.7, 11.99], [0.0, 18.54, 13.19], [4.01, 20.86, 14.66], [2.01, 19.7, 15.87], [3.92, 18.74, 18.81], [1.91, 17.29, 19.55], [1.77, 20.48, 21.99], [3.7, 1.86, 34.44], [1.7, 3.95, 34.38], [1.7, 1.86, 32.41], [3.71, 3.95, 32.39], [3.7, 1.86, 32.4], [3.71, 1.86, 30.31], [1.7, 3.95, 30.29], [1.7, 1.88, 28.23], [3.71, 3.95, 28.24], [3.7, 1.87, 28.21], [3.71, 1.93, 26.15], [1.71, 3.95, 26.01], [1.68, 1.83, 23.85], [3.73, 3.93, 23.82], [3.68, 1.83, 24.07], [3.7, 18.55, 34.44], [1.7, 20.64, 34.38], [1.7, 18.55, 32.41], [3.71, 20.63, 32.39], [3.7, 18.55, 32.4], [3.71, 18.55, 30.31], [1.7, 20.63, 30.29], [1.69, 18.54, 28.24], [3.71, 20.64, 28.21], [3.7, 18.55, 28.24], [3.7, 18.53, 26.2], [1.7, 20.65, 26.12], [1.69, 18.55, 23.94], [3.72, 20.63, 24.07], [3.7, 18.55, 24.13], [3.7, 14.38, 34.44], [1.7, 16.46, 34.38], [1.7, 14.37, 32.41], [3.71, 16.46, 32.39], [3.7, 14.37, 32.4], [3.71, 14.38, 30.31], [1.7, 16.46, 30.29], [1.69, 14.37, 28.24], [3.7, 16.46, 28.24], [3.7, 14.37, 28.23], [3.7, 14.34, 26.17], [1.69, 16.45, 26.13], [1.68, 14.41, 23.93], [3.68, 16.47, 23.97], [3.68, 14.4, 24.1], [3.7, 10.21, 34.44], [1.7, 12.29, 34.38], [1.7, 10.2, 32.41], [3.71, 12.29, 32.39], [3.7, 10.2, 32.4], [3.71, 10.2, 30.31], [1.7, 12.29, 30.29], [1.69, 10.21, 28.22], [3.7, 12.28, 28.23], [3.7, 10.2, 28.2], [3.7, 10.25, 26.11], [1.68, 12.29, 26.07], [1.66, 10.15, 23.64], [3.69, 12.32, 23.87], [3.66, 10.27, 24.04], [3.7, 6.04, 34.44], [1.7, 8.12, 34.38], [1.7, 6.03, 32.41], [3.71, 8.12, 32.39], [3.7, 6.03, 32.4], [3.71, 6.03, 30.31], [1.7, 8.12, 30.29], [1.7, 6.01, 28.22], [3.71, 8.12, 28.16], [3.7, 6.03, 28.19], [3.72, 5.96, 26.11], [1.7, 8.12, 26.08], [1.74, 6.03, 23.93], [3.72, 8.11, 24.11], [3.75, 6.04, 23.94]], "relaxed_positions_A": [[4.0, 2.31, 6.52], [2.0, 1.15, 7.92], [4.0, 20.85, 9.29], [0.0, 2.32, 11.99], [2.01, 1.16, 13.19], [2.01, 3.48, 14.66], [4.01, 2.32, 15.87], [1.93, 1.14, 18.53], [3.89, 0.2, 20.06], [3.96, 2.69, 21.24], [2.0, 5.79, 6.52], [4.0, 4.63, 7.92], [2.0, 3.47, 9.29], [2.01, 5.79, 11.99], [0.0, 4.63, 13.19], [4.01, 6.95, 14.66], [2.01, 5.79, 15.87], [3.91, 4.64, 18.26], [1.91, 3.55, 19.65], [1.88, 5.73, 21.17], [4.0, 9.26, 6.52], [2.0, 8.11, 7.92], [4.0, 6.95, 9.29], [0.0, 9.27, 11.99], [2.01, 8.11, 13.19], [2.01, 10.43, 14.66], [4.01, 9.27, 15.87], [1.89, 8.06, 18.47], [3.9, 6.86, 19.78], [3.81, 8.87, 21.47], [2.0, 12.74, 6.52], [4.0, 11.58, 7.92], [2.0, 10.42, 9.29], [2.01, 12.75, 11.99], [0.0, 11.59, 13.19], [4.01, 13.9, 14.66], [2.01, 12.75, 15.87], [3.82, 11.36, 18.85], [1.81, 10.2, 20.21], [1.65, 12.48, 21.95], [4.0, 16.22, 6.52], [2.0, 15.06, 7.92], [4.0, 13.9, 9.29], [0.0, 16.22, 11.99], [2.01, 15.06, 13.19], [2.01, 17.38, 14.66], [4.01, 16.22, 15.87], [2.56, 14.88, 18.64], [0.55, 13.67, 19.73], [1.68, 16.53, 22.08], [2.0, 19.69, 6.52], [4.0, 18.53, 7.92], [2.0, 17.38, 9.29], [2.01, 19.7, 11.99], [0.0, 18.54, 13.19], [4.01, 20.86, 14.66], [2.01, 19.7, 15.87], [3.94, 18.68, 18.88], [1.94, 17.21, 19.54], [1.74, 20.54, 22.04], [3.7, 1.87, 34.5], [1.7, 3.96, 34.44], [1.7, 1.87, 32.47], [3.71, 3.95, 32.45], [3.7, 1.87, 32.46], [3.71, 1.87, 30.37], [1.7, 3.96, 30.36], [1.7, 1.89, 28.3], [3.71, 3.96, 28.29], [3.71, 1.87, 28.28], [3.71, 1.92, 26.2], [1.71, 3.94, 26.09], [1.69, 1.87, 23.84], [3.73, 3.92, 23.83], [3.69, 1.84, 24.17], [3.7, 18.56, 34.5], [1.7, 20.64, 34.44], [1.7, 18.55, 32.47], [3.71, 20.64, 32.45], [3.7, 18.55, 32.46], [3.71, 18.55, 30.37], [1.7, 20.64, 30.36], [1.7, 18.55, 28.3], [3.71, 20.64, 28.28], [3.7, 18.55, 28.3], [3.7, 18.52, 26.23], [1.7, 20.65, 26.19], [1.7, 18.56, 23.95], [3.72, 20.62, 24.07], [3.71, 18.56, 24.2], [3.7, 14.38, 34.5], [1.7, 16.47, 34.44], [1.7, 14.38, 32.47], [3.71, 16.47, 32.45], [3.7, 14.38, 32.46], [3.71, 14.38, 30.37], [1.7, 16.47, 30.36], [1.7, 14.37, 28.3], [3.7, 16.46, 28.31], [3.7, 14.38, 28.29], [3.7, 14.38, 26.21], [1.69, 16.46, 26.2], [1.68, 14.43, 23.95], [3.69, 16.49, 23.95], [3.69, 14.4, 24.17], [3.7, 10.21, 34.5], [1.7, 12.3, 34.44], [1.7, 10.21, 32.47], [3.71, 12.29, 32.45], [3.7, 10.21, 32.46], [3.71, 10.21, 30.37], [1.7, 12.3, 30.36], [1.7, 10.21, 28.27], [3.7, 12.3, 28.29], [3.71, 10.21, 28.25], [3.7, 10.25, 26.14], [1.69, 12.31, 26.15], [1.68, 10.13, 23.59], [3.69, 12.32, 23.88], [3.68, 10.26, 24.1], [3.7, 6.04, 34.5], [1.7, 8.13, 34.44], [1.7, 6.04, 32.47], [3.71, 8.12, 32.45], [3.7, 6.04, 32.46], [3.71, 6.04, 30.37], [1.7, 8.13, 30.36], [1.7, 6.02, 28.25], [3.71, 8.12, 28.21], [3.71, 6.04, 28.25], [3.72, 5.95, 26.14], [1.7, 8.13, 26.13], [1.73, 5.97, 23.96], [3.71, 8.12, 24.09], [3.74, 6.06, 23.97]], "largest_force_eV_per_A": 0.061}, "notes_on_the_results": {"warnings": ["The joined cell has rearranged, moving an atom of Te in Pt₂Te₃ by 1.9 Å, and another search could end elsewhere.", "The crystals have begun to react or mix, and the values include that. These atoms have lost at least half of their shortest bonds to their own crystal, and are bonded to the other: 1 Te of Pt₂Te₃ (from Pt to Ti)."]}, "run_times": ["structure search with the learned potential PET-MAD and D3 (135 atoms): 381 s on 16 vCPUs (AMD EPYC).", "r²SCAN+rVV10 relaxation of a slab in our DFT code, 5 runs (60 to 135 atoms): 53 to 556 s each on 16 vCPUs (AMD EPYC, Intel Xeon).", "r²SCAN+rVV10 single point of a slab in our DFT code, 5 runs (60 to 135 atoms): 45 to 372 s each on 16 vCPUs (AMD EPYC)."]}